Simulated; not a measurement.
{"formula": "AgZn3GaS5", "space_group": "P1", "property": "point defect", "of": {"defect": "Ni on Zn's site", "site": ["Zn", "1a", 0.0056, 0.7866, 0.407]}, "method": {"name": "r²SCAN supercell at one k-point, searched from several starting structures in PBEsol, corrected for its size, and set against HSE06's band edges", "program": "VASP 6.6.1, with our DFT code for the band edges and the permittivity, and pydefect 0.10.1 for the correction", "known_error": "Twenty-nine levels of Ti to Cu, nearly all in tetrahedral semiconductors, were 0.2 eV from measured ones on average, but both in gaps of over 3.5 eV were 0.8 too high; formation energies were 0.5 eV off for Schottky and Frenkel pairs, nearly all in halides, and a like calculation of neutral oxygen vacancies was 0.8 eV off."}, "notes": ["The remaining notes are on the crystal's structure and ground state.", "r²SCAN puts Cu's and Ag's filled d levels too high, so such a compound's gap is typically 0.6 to 1.1 eV too narrow, and can close."], "caution": "Some of these results are doubtful; see the notes after them.", "values": {"host_band_gap_eV": 2.85, "stable_charges": [1, 0, -1], "further_charges_may_be_stable": true, "transition_levels": [{"charges": "+1/0", "above_valence_band_eV": 0.32, "below_conduction_band_eV": 2.54}, {"charges": "0/-1", "above_valence_band_eV": 1.92, "below_conduction_band_eV": 0.93}], "formation_energy_with_fermi_level_at_valence_band_top_eV": {"+2": 0.69, "+1": 0.06, "0": 0.37, "-1": 2.29, "-2": 5.5}, "formation_energy_with_fermi_level_in_mid_gap_eV": 0.37, "growth_for_these_energies": {"favours_the_defect": "most", "chemical_potentials_from_elements_at_0_K_eV": {"Ni": -0.21, "Zn": -1.21}, "in_equilibrium_with": ["the phases into which the crystal would decompose, in its place", "solid ZnS from the Materials Project", "solid NiS"]}, "unpaired_electrons": {"+1": 3, "0": 2, "-1": 1}, "capture_of_a_carrier": {"charge_before": -1, "captures": "hole", "zero_phonon_line_eV": 1.92, "relaxation_energy_eV": 0.22, "mean_phonon_energy_meV": 28, "huang_rhys_factor": 7.9, "classical_barrier_to_nonradiative_capture_eV": 3.26, "emission_peak_if_radiative_eV": 1.7, "emission_width_at_300_K_eV": 0.26}}, "structure": {"cell": {"a": 6.339, "b": 6.667, "c": 10.193, "alpha": 70.97, "beta": 90, "gamma": 89.96}, "sites": [["Ag", "1a", 0, 0, 0], ["Ag", "1a", 0.4981, 0.1329, 0.4015], ["Zn", "1a", 0.0056, 0.7866, 0.407], ["Zn", "1a", 0.0064, 0.4077, 0.1982], ["Zn", "1a", 0.497, 0.3434, 0.9973], ["Zn", "1a", 0.5087, 0.9243, 0.8072], ["Zn", "1a", 0.512, 0.5241, 0.6027], ["Zn", "1a", 1.0029, 0.596, 0.8029], ["Ga", "1a", 0.0052, 0.1915, 0.6002], ["Ga", "1a", 0.5057, 0.7268, 0.2027], ["S", "1a", 0.1007, 0.1283, 0.4016], ["S", "1a", 0.1356, 0.5154, 0.6051], ["S", "1a", 0.1349, 0.3567, 1.0011], ["S", "1a", 0.1393, 0.9303, 0.784], ["S", "1a", 0.1457, 0.7206, 0.2161], ["S", "1a", 0.6025, 0.9985, 0.0085], ["S", "1a", 0.6338, 0.6, 0.7976], ["S", "1a", 0.6369, 0.7737, 0.4], ["S", "1a", 0.6377, 0.4181, 0.1877], ["S", "1a", 0.6456, 0.1926, 0.6179]], "relaxed_in": "r²SCAN", "starting_structure": "a calculated one from the Materials Project"}, "ground_state": {"method": "r²SCAN", "program": "our DFT code", "energy_above_hull_meV_per_atom": 13, "magnetic_order": "none"}, "notes_on_the_results": {"notes": ["Charges from +4 to −2 were calculated, in a supercell of 80 atoms whose images lie 12.0 Å apart. There, at one mean-value k-point, away from Γ, VASP relaxed 36 defect structures with PBEsol, and then, with r²SCAN, the best at each charge that the defect held. A relaxation stops, often at its first step in the second functional, once it is predicted to gain under 4 meV more in the first or 8 meV in the second, and that gain is counted. One that runs out of steps may have up to 50 meV left. The size correction (after Kumagai and Oba) uses a static permittivity of 8.5 to 8.9 by axis. Of three sites it is on the one that is lowest at a charge of 0, by 0.01 and 0.08 eV in PBEsol. Its other charges were started only there, and on another site its levels may differ. Of the six sites that Zn has, only three were calculated.", "Aligned by the mean electrostatic potential, HSE06's valence-band top lies 0.48 eV below r²SCAN's, and its conduction-band bottom 0.21 eV above r²SCAN's, whose gap is 2.16 eV with the supercell's settings. Unless it is said below, a deep level stays put while those edges move, so its depth changes by that edge's shift.", "At a charge of 0, with two unpaired electrons and 80% of the atoms' spin on one Ni, it has 4 S at 2.28 to 2.32 Å, where Zn had 4 S at 2.31 to 2.38 Å. At a charge of −1, with one unpaired electron and 89% of the atoms' spin on one Ni, it has 4 S at 2.23 to 2.30 Å, where Zn had 4 S at 2.31 to 2.38 Å. At a charge of +1, with three unpaired electrons and 57% of the atoms' spin on one Ni, it has 4 S at 2.24 to 2.29 Å, where Zn had 4 S at 2.31 to 2.38 Å.", "These energies put the crystal 13 meV per atom above its competing phases of other formulas, which is within the functional's error, so it is taken as level with them, which narrows the chemical potentials' range or fixes them.", "At a charge of −1 the defect can capture a hole from the valence-band top, which frees 1.92 eV. The atoms then move, by 2.3 amu^½ Å in mass-weighted distance, and give 0.22 eV to phonons, so the emission peaks at 1.70 eV. Of that relaxation, 0.10 eV is the correction for the cell's size, mostly for the ions' polarisation beyond it. The motion and its forces are only those within the cell. By the forces that set off that motion, the phonons' mean energy is 28 meV, and so the Huang–Rhys factor is 7.9. That makes the band 0.19 eV wide at half its height in the cold, and 0.26 eV at 300 K. The two states' parabolas cross 3.3 eV up, which is the classical barrier to capture without light. Any error in HSE06's gap passes into these energies. Stiff modes rule the phonons' mean energy, so the Huang–Rhys factor is a lower bound. This isn't the light of a transition within Ni's own d or f shells, which wasn't calculated. In our tests in GaN, this method's emission peaks were 0.15 to 0.9 eV too low.", "Where Ni has a partly filled d or f shell, its levels are less sure, since r²SCAN misplaces such a shell. At a charge of +2 a state with two unpaired electrons lay lowest in PBEsol, but had some of its charge in a band. So the one that was kept, with no unpaired electrons, may be an excited state, and that charge more stable than it seems.", "These numbers aren't settled, and are only for information. With the Fermi level at the valence-band top, the formation energy came out at 2.77 eV at a charge of +4.", "With the Fermi level at the valence-band top, the formation energy is 2.27 eV at a charge of +3. By these runs that charge is never stable, and in a larger cell the defect may not keep it.", "With the Fermi level less than 0.56 eV below the conduction-band bottom its energy is below zero, so it would form until it had pushed the Fermi level back.", "At a charge of +2, where it isn't stable, the last carriers may be the band's own, which only so small a cell holds near the defect. The level (+1/0) lies inside r²SCAN's own valence band, and would leave the gap if it moved with that edge to HSE06's. An electron that might trap itself beside it wasn't sought. Only the nearest neighbours are listed, so longer bonds may be left out. HSE06 often makes so wide a gap too narrow, by a few tenths of an eV or, in the widest, by over 2 eV, so levels may lie further from one edge or both than is given, and one just inside the true gap may be missed. The edges' error also passes into the formation energies of charged states, and of those with a shallow or localised carrier."]}, "run_times": {"this_property": ["Our DFT code, r²SCAN single point (20 atoms, 24 k-points): 15 s on 4 vCPUs (AMD EPYC 9R45).", "Our DFT code, HSE06 single point (20 atoms, 24 k-points): 3.4 min on 16 vCPUs (AMD EPYC).", "Our DFT code, r²SCAN single point with band energies (20 atoms, 75 k-points, bands at 4 k-points): 51 s on 4 vCPUs (AMD EPYC 9R45).", "Our DFT code, r²SCAN DFPT Γ-point phonons, permittivity and Born charges with their ground state (20 atoms, 36 k-points, further k-points of its own for the field's response): 3.8 min on 16 vCPUs (AMD EPYC).", "pydefect, finite-size charge corrections, 38 runs: 2 to 3 s each on 4 vCPUs, summing to 89 s.", "Its runs, timed or not, include those on the perfect crystal, and any on an element, but not those behind its hull of competing phases."]}}